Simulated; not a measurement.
{"formula": "Sr2YTaO6", "space_group": "P2_1/c", "property": "relaxed structure and ground state", "method": {"name": "RPBE", "program": "dft", "in_general": "The crystal is relaxed with density functional theory in a plane-wave PAW code, using RPBE, a GGA functional, with spin. DFT starts from a learned potential's guess (PET-MAD or PET-OMat) where that lies near the starting structure, and from the starting structure too where the guess goes far. A few collinear magnetic orders are tried wherever a moment survives, and the relaxation keeps the starting symmetry unless such an order lowers it. All this is at 0 K, for perfectly ordered crystals, without zero-point energy, spin–orbit coupling, a Hubbard U or long-range dispersion forces."}, "structure": {"cell": {"a": 5.895, "b": 5.977, "c": 10.225, "beta": 124.99}, "sites": [["Sr", "4e", 0.258, 0.0347, 0.7495], ["Y", "2a", 0, 0, 0], ["Ta", "2d", 0.5, 0, 0.5], ["O", "4e", 0.1859, 0.0237, 0.2658], ["O", "4e", 0.2689, 0.699, 0.0404], ["O", "4e", 0.3482, 0.2279, 0.0447]], "relaxed_in": "RPBE", "starting_structure": "a measured one from the Crystallography Open Database", "before_relaxation": {"space_group": "P2_1/c", "cell": {"a": 5.812, "b": 5.859, "c": 10.075, "beta": 125.08}, "sites": [["Sr", "4e", 0.2557, 0.0295, 0.7497], ["Y", "2a", 0, 0, 0], ["Ta", "2d", 0.5, 0, 0.5], ["O", "4e", 0.1883, 0.0196, 0.2635], ["O", "4e", 0.2658, 0.6984, 0.0384], ["O", "4e", 0.3441, 0.2259, 0.041]]}}, "values": {"volume_Å3_per_atom": 14.76, "density_g_per_cm3": 6.09, "formation_energy_eV_per_atom": -3.002, "band_gap_eV": 3.89, "least_direct_gap_eV": 3.91, "magnetic_order": "none"}, "measured": ["Measured at 293 K: a = 5.812 Å, b = 5.859 Å, c = 10.075 Å and β = 125.08° (Howard et al., Acta Crystallographica B, 2005; COD 2100266). The relaxed volume is 5.1% larger. In the measured cell, the relaxed fractional coordinates put every atom within 0.05 Å of its measured place."], "notes_on_the_results": {"notes": ["Relaxed Sr₂YTaO₆: space group P2_1/c, 20 atoms in the primitive cell, 14.76 Å³ per atom, 6.09 g/cm³", "Neighbours: Sr has 8 O at 2.55 to 2.98 Å [2 more O at 3.38 to 3.39 Å]. Y has 6 O (2 at 2.27 and 4 at 2.28 Å) [YO₆ octahedron]. Ta has 6 O (4 at 2.02 and 2 at 2.03 Å) [TaO₆ octahedron]. O1 has 1 Ta at 2.02 Å, 1 Y at 2.28 Å and 2 Sr at 2.55 and 2.69 Å. O2 has 1 Ta at 2.02 Å, 1 Y at 2.27 Å and 3 Sr (1 at 2.59, 1 at 2.84 and 1 at 2.97 Å). O3 has 1 Ta at 2.03 Å, 1 Y at 2.28 Å and 3 Sr (1 at 2.58, 1 at 2.82 and 1 at 2.98 Å). The shortest Sr–Y distance is 3.48 Å and Sr–Ta 3.48 Å.", "Formation energy: −3.002 eV per atom, from fcc Sr (space group Fm-3m, ferromagnetic in RPBE, unlike the real metal), hcp Y (space group P6_3/mmc), bcc Ta (space group Im-3m) and O₂ molecules.", "Magnetism: no moments survive from a start with parallel spins.", "Band gap (RPBE): 3.89 eV, indirect, from a point near k = (0.16, 0, −0.31) to Γ. At their nearest, the two edges' k-points lie 0.20 Å⁻¹ apart. The least direct gap is 3.91 eV, at Γ. Here k is in the reciprocal axes of the conventional cell."]}, "run_times": {"this_calculation": ["RPBE single point, 2 runs (20 atoms): 19 s (36 k-points, spin-polarised) and 24 s (140 k-points) on 4 vCPUs (Intel Xeon).", "RPBE relaxation (20 atoms, 36 k-points, 6 steps): 19 s on 4 vCPUs (Intel Xeon).", "RPBE single point with band energies (20 atoms, 36 k-points, bands at 97 k-points): 8 s on 16 vCPUs (AMD EPYC).", "RPBE single point with band energies, 2 runs (20 atoms, 36 k-points): 24 s (bands at 50 k-points) and 27 s (bands at 10 k-points) on 4 vCPUs (Intel Xeon).", "Together these used 9.7 vCPU-minutes."]}}